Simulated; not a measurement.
{"formula": "Bi2S3", "space_group": "Pnma", "property": "the elastic constants, and the bulk, shear and Young's moduli, in a hybrid", "method": {"name": "small strains in a hybrid, starting from the crystal as relaxed in r²SCAN0", "program": "dft", "run_in": "r²SCAN0", "as_run": ["The DFT code strained the relaxed crystal in r²SCAN0. Its stresses are corrected for a coarse k-mesh by runs of r²SCAN."], "by_quantity": ["bulk modulus: r²SCAN0, Hill's mean"], "in_general": "The crystal is strained slightly along each independent direction, in the hybrid that relaxed it and its own magnetic order. Each cell's atoms are relaxed on a coarse k-mesh, and r²SCAN's change of stress on a fine one corrects for that, except in a magnetic or correlated insulator, or where a strain nearly closes r²SCAN's gap. The moduli are Hill's means at 0 K. The DFT code relaxes the crystal and each strained cell's atoms, and gives the stresses. Our own scripts combine them and fit the constants."}, "notes": ["The DFT code strained the relaxed crystal in r²SCAN0. Its stresses are corrected for a coarse k-mesh by runs of r²SCAN."], "caution": "Some of these results are doubtful; see the notes after them.", "values": {"bulk_modulus_in_GPa": 28, "shear_modulus_in_GPa": 15, "Young's_modulus_in_GPa": 38}, "structure": {"cell": {"a": 11.649, "b": 3.973, "c": 11.228}, "sites": [["Bi", "4c", 0.0239, 0.25, 0.1741], ["Bi", "4c", 0.3469, 0.25, 0.9666], ["S", "4c", 0.0473, 0.25, 0.6267], ["S", "4c", 0.2085, 0.25, 0.3104], ["S", "4c", 0.3783, 0.25, 0.5581]], "relaxed_in": "r²SCAN0", "starting_structure": "a measured one from the Crystallography Open Database"}, "notes_on_the_results": {"notes": ["Elastic constants in GPa (atoms relaxed under strains of about 1%, x along a and y in the plane of a and b): C₁₁ = 28.8, C₁₂ = 15.3, C₁₃ = 12.8, C₂₂ = 96.1, C₂₃ = 23.8, C₃₃ = 54.2, C₄₄ = 30.6, C₅₅ = 19.1, C₆₆ = 4.0.", "A polycrystal, by Hill's mean: bulk modulus 27.6 GPa, shear modulus 15.1 GPa, Young's modulus 38.3 GPa, Poisson's ratio 0.27. The crystal is so anisotropic that the mean is only a rough guide, since Reuss's and Voigt's bounds put the shear modulus between 11.0 and 19.2 GPa.", "Held at the hybrid's lattice and not its own, and with its atoms relaxed, r²SCAN gives a bulk modulus of 28.5 GPa and a shear modulus of 14.0 GPa."]}, "run_times": {"this_calculation": ["r²SCAN relaxation in a fixed cell for the elastic constants, 7 runs (20 atoms, 40 k-points): from 32 s (6 steps) to 69 s (7 steps) on 16 vCPUs, summing to 5.2 min.", "r²SCAN0 relaxation in a fixed cell for the elastic constants, 6 runs (20 atoms, 12 k-points): from 6.0 min to 11 min (both of those: 4 steps) on 16 vCPUs, summing to 45 min.", "r²SCAN single point for the elastic constants, 12 runs (20 atoms): from 10 s (12 k-points) to 18 s (40 k-points) on 4 vCPUs (AMD EPYC), summing to 2.9 min.", "Together these used 14 vCPU-hours."]}}